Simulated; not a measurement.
{"material": "amorphous Al₄₁Hf₃₄Si₂₅ oxide", "nominal_atomic_percent": {"Al": 14.67, "Hf": 12.16, "O": 64.22, "Si": 8.94}, "how_its_cells_were_made": "The learned potential PET-MAD-S 1.6 cooled 6 melts of about 100 atoms (starting temperature 4100 to 4400 K) at 89 to 97 K/ps, with its pressure corrected to DFT's, to 45% of their starting temperature, and then to 300 K in a few ps. VASP, in r²SCAN+rVV10 without spin, then relaxed each glass's atoms and volume at 0 K. Springs kept the hot anions from pairing. So fast a quench leaves more disorder than a real glass has, and the composition may really crystallise or unmix.", "cell": "Number 4 of 6. One cell's values scatter about the glass's.", "atoms_in_the_cell": {"Al": 14, "Hf": 12, "O": 63, "Si": 9}, "structure": {"method": "A learned potential's quench, last relaxed in r²SCAN+rVV10 by our DFT code.", "cubic_cell_side_angstrom": 10.591, "positions_angstrom": {"Al": [[0.51, 7.11, 0.07], [8.54, 5.61, 4.11], [0.43, 2.3, 7.5], [10.53, 7.99, 5.27], [8.49, 8.26, 7.78], [2.85, 4.94, 0.08], [5.22, 4.53, 9.27], [4.06, 9.07, 9.08], [1.78, 10.0, 0.6], [9.57, 9.29, 0.0], [2.68, 2.33, 2.14], [4.62, 10.41, 1.8], [9.57, 4.01, 5.94], [7.12, 7.67, 4.99]], "Hf": [[6.3, 0.04, 6.62], [1.15, 9.41, 7.96], [0.66, 2.04, 0.03], [8.76, 2.75, 2.64], [2.08, 4.46, 4.9], [8.3, 5.7, 0.55], [4.88, 5.7, 3.86], [2.4, 7.65, 2.59], [9.5, 0.32, 5.64], [9.55, 8.07, 2.7], [5.78, 2.96, 1.37], [7.54, 10.42, 3.01]], "O": [[10.23, 4.19, 7.72], [8.2, 0.55, 7.47], [5.39, 3.03, 10.08], [8.9, 9.81, 1.61], [0.23, 5.02, 5.2], [1.84, 3.34, 6.7], [8.76, 3.89, 4.24], [0.75, 0.53, 7.06], [4.59, 10.02, 5.9], [9.8, 9.08, 6.88], [3.33, 4.45, 8.92], [4.47, 3.99, 5.14], [7.03, 1.68, 2.31], [2.84, 5.87, 3.62], [8.07, 4.83, 6.46], [3.12, 8.11, 7.92], [2.58, 9.97, 9.49], [7.67, 2.99, 8.28], [7.57, 0.98, 9.94], [10.09, 2.95, 1.25], [5.61, 10.08, 8.72], [6.75, 6.8, 0.87], [0.89, 8.56, 1.33], [3.08, 5.86, 6.25], [4.57, 5.53, 0.05], [4.49, 7.09, 2.17], [0.66, 7.4, 3.65], [8.03, 9.11, 9.46], [6.83, 5.95, 4.34], [4.07, 2.42, 7.4], [9.02, 6.01, 2.47], [0.19, 8.36, 9.38], [10.25, 5.52, 10.05], [1.75, 2.35, 8.88], [6.1, 10.1, 0.82], [5.28, 7.76, 4.77], [5.03, 4.35, 2.47], [2.13, 2.98, 3.63], [9.19, 6.67, 8.01], [7.62, 8.42, 3.39], [1.33, 7.97, 6.37], [5.68, 4.34, 7.44], [2.3, 3.44, 0.76], [9.11, 1.1, 3.68], [3.25, 9.41, 1.44], [7.03, 5.27, 9.21], [4.28, 1.57, 1.87], [3.01, 8.85, 4.05], [1.72, 1.01, 1.41], [2.01, 6.37, 0.64], [1.31, 6.18, 8.22], [9.39, 7.54, 0.64], [7.11, 8.42, 6.7], [0.18, 0.03, 10.36], [9.89, 2.29, 6.1], [9.9, 1.96, 8.96], [5.34, 10.03, 3.37], [10.12, 9.47, 4.36], [7.52, 10.42, 5.09], [8.99, 7.11, 4.98], [6.15, 1.99, 6.06], [4.81, 8.01, 10.18], [7.6, 3.99, 1.33]], "Si": [[2.33, 6.9, 7.13], [2.8, 3.2, 8.0], [10.36, 5.64, 8.4], [6.77, 10.14, 9.93], [5.17, 6.94, 0.7], [8.36, 1.63, 8.67], [5.1, 3.15, 6.35], [4.5, 9.16, 4.53], [7.32, 4.47, 7.8]]}}, "density": {"method": "The volume that VASP's r²SCAN+rVV10 gave after the learned potential's quench.", "known_error": "It was 4% from the measured density (root mean square) in 45 oxide glasses and dense films.", "g_per_cm3": 5.28}, "thermal_conductivity": {"method": "Calculated by the harmonic theory of Allen and Feldman, in r²SCAN+rVV10 without spin, by our plane-wave PAW DFT code. That relaxed the cell's atoms again at its volume, to 0.003 eV/Å, and found its force constants by perturbation theory, at 500 eV and Γ. They were interpolated to 4×4×4 wavevectors, with the long-ranged forces of the Born charges. A mode's diffusivity sums its couplings to the others by the heat flux, and we gave that sum's delta function a Gaussian's standard deviation of 1.4 meV, which is four spacings of the lower half of the modes. The modes have Bose–Einstein statistics, and the structure is frozen at every temperature. Anharmonicity, the long free paths of sound waves, any electrons' heat and a film's interfaces are left out.", "known_error": "It usually reads low, and it failed its check on films. For about 55 bulk oxide glasses at room temperature, it gave a median 0.8 of the measured value, and 0.65 to 1.1 for eight in ten. About a quarter of those were measured as diffusivities, which we multiplied by our own heat capacities. For 19 oxide and nitride films the median was 0.8 too, but that range was 0.5 to 1.6, and it predicted the changes between one laboratory's films no better than assuming none. In–Zn and In–Ga–Zn oxides read 0.45 to 0.75, and no oxide of Hf or Zr could be checked. Other temperatures are nearly unchecked, and the cold values can be much lower still, as Si₃N₄'s was at 100 K.", "at_300_k_w_per_m_k": 0.835, "along_x_y_and_z_at_300_k_w_per_m_k": [0.88, 0.82, 0.806], "by_temperature_w_per_m_k": {"100 K": 0.349, "150 K": 0.523, "200 K": 0.659, "250 K": 0.76, "300 K": 0.835, "400 K": 0.934, "500 K": 0.992, "600 K": 1.03}}, "dielectric_response": {"method": "Perturbation theory in r²SCAN+rVV10 by our DFT code, on a shifted 2×2×2 mesh, with the ions' part from the harmonic modes at Γ. One soft mode can dominate that part in a cell.", "known_error": "These weren't themselves checked against measurements. In 356 oxide cells both constants were a median 2% above those of a method in VASP, whose static constant erred by about 25% against measured oxides. That one was 1.6 to 1.8 times too high for five of nine films with much La or Zr, and only 0.4 to 0.6 of the four highest measured constants, those of Nb₂O₅, SrTa₂O₆, LaLuO₃ and a bismuth borate.", "electronic_dielectric_constant": 3.16, "static_dielectric_constant": 9.81, "mean_born_charges_e": {"Al": 2.92, "Hf": 4.6, "O": -2.01, "Si": 3.38}}, "run_times": ["r²SCAN+rVV10 relaxation, perturbation theory with a field and Allen–Feldman sums in our DFT code (98 atoms): 425 s on 16 vCPUs (AMD EPYC)."]}